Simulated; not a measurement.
{"formula": "Ta5Cu", "space_group": "Cmmm", "property": "orbital make-up of the electronic states", "method": {"name": "r²SCAN, with Löwdin's projections of the states", "program": "our DFT code", "known_error": "In our tests on 61 crystals, our DFT code and VASP agreed within 0.05 eV on a centre and 1 point on a share nine times in ten, but another choice of orbitals often changes a share by 10 to 60% of itself, and typically moves a centre by 0.1 eV, or by 0.3 for an early metal's d and 0.7 for a metal's p."}, "notes": ["Our DFT code projects the states on free atoms' orbitals, made orthogonal by Löwdin's method, and our own script averages over energy, so counts and shares are approximate.", "A shell's centre is the mean energy of the middle 80% of its filled states, over all its element's atoms, and its marks are the means around their 10% and 90% points. Its count includes its share of the bonds, so a formally empty shell has one too.", "Energies are from the Fermi level, and states are counted down to −12 eV, or −17 for Ta 5d. A shell may have gaps between its marks, so its centre is a mean and needn't be a level. Weight in a distant band can pull a mark far out, and the centre too.", "Densities of states are of both spins, and are converged to about 5%, except beside narrow peaks and in dips. Those at the Fermi level are averaged over about 0.1 eV, so beside a steep edge they take in its tail.", "The rest of the states lies in shells that aren't named, such as most elements' outer s, or in no orbital, as between the atoms. Most metals' empty p shells aren't projected on, so their neighbours' counts and shares take in part of that weight.", "These states are calculated without spin–orbit coupling, which would split Ta 5d."], "values": {"filled_shells": {"Ta 5d": {"electrons_per_atom": 4.1, "centre_eV": -1.94, "lower_mark_eV": -4.2, "upper_mark_eV": -0.4}, "Cu 3d": {"electrons_per_atom": 9.6, "centre_eV": -3.43, "lower_mark_eV": -4.2, "upper_mark_eV": -2.2}}, "states_at_the_fermi_level_per_eV_per_atom": 1.02, "mean_states_per_eV_per_atom_in_ranges_from_the_fermi_level": {"−1.5 to 0 eV": 1.21, "−0.3 to 0 eV": 1.06, "0 to 0.3 eV": 1.01, "0 to 1.5 eV": 0.63}, "shares_at_the_fermi_level_percent": {"Ta 5d": 80, "Cu 3d": 4, "the rest": 16}, "states_at_the_fermi_level_per_eV_per_atom_of_its_element": {"Ta 5d": 0.98, "Cu 3d": 0.23}}, "structure": {"cell": {"a": 4.516, "b": 13.342, "c": 3.39}, "sites": [["Ta", "2a", 0, 0, 0], ["Ta", "4i", 0, 0.3365, 0], ["Ta", "4j", 0, 0.1637, 0.5], ["Cu", "2c", 0.5, 0, 0.5]], "relaxed_in": "r²SCAN", "starting_structure": "a calculated one from the Alexandria database"}, "ground_state": {"method": "r²SCAN", "program": "our DFT code", "energy_above_hull_meV_per_atom": 110, "magnetic_order": "none"}, "notes_on_the_results": {"notes": ["Within 1.5 eV of the Fermi level the density of states, per eV and atom and averaged over about 0.1 eV, is highest (1.48) at −1.15 eV. It stays above half of that from −1.88 to +0.42 eV, which reaches beyond those 1.5 eV. Within 1.5 eV of the Fermi level it is lowest (0.43) at +0.85 eV."]}, "run_times": {"this_property": ["Our DFT code, r²SCAN single point with density of states (6 atoms, 704 k-points, 4,275-point k-mesh for the density of states): 29 s on 16 vCPUs (Intel Xeon)."]}}